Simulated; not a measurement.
{"material": "amorphous Si₂Ta₂O₉ on GaN", "family": "amorphous insulators on GaN and silicon carbide", "design": {"channel": "GaN", "host": "Si", "guest": "Ta", "share": 0.5, "nitrogen": 0}, "what": "band alignment of amorphous Si₂Ta₂O₉ on GaN(0001)", "method": "The line-up is the mean of 10 stacks in r²SCAN, and the insulator's edges are the median of 6 vibrating cells in dielectric-dependent PBE0. All were quenched with the learned potential PET-MAD. The channel's edges are HSE06's, with spin–orbit coupling. The code is our DFT code, but for the channel's lattice and spin–orbit shift and the permittivity, which are VASP's. The interfaces are abrupt, with no interlayer. A stack has a gap if r²SCAN gives it over 0.3 eV at its one k-point. The others are averaged in, and the barriers are unsound if they are the majority. The optical permittivity is from r²SCAN in VASP.", "check_against_measurements": {"summary": "Barriers for holes were compared with 18 photoemission values from three groups, mostly of simple oxides on GaN. A change of insulator within one group's values was 0.63 eV off, against 1.03 eV for predicting no change, but among the metal oxides alone it was hardly better than predicting no change. Barriers for electrons failed the same check (1.6 eV off, no better than no change), and oxynitrides, the interface's own dipole and the other properties are unchecked.", "properties": {"barrier for holes": {"bar": "missed, with an error in a change of 0.63 eV, where 0.5 was allowed and predicting no change gives 1.03", "least_change_taken_as_resolved": "0.65 eV"}}, "failed": {"barrier for electrons": "an error in a change of 1.63 eV, against a bar of 0.50 and 1.60 for predicting no change"}}, "known_limit": "Against 12 measured cases on GaN and SiC, ten of this method's conduction edges were within about 0.8 eV, as often high as low. MgO's was about 3 eV too low, and that of an oxide of Al and Ti 1.5 eV too high. So a change in the barrier for electrons between insulators was no better than predicting none.", "caveats": ["By our own rule, a cell is partly crystallised if its cations' strongest Bragg peak is over half a perfect crystal's. Glassy ones have 0.15 to 0.4 of it, and some lie between.", "The hybrid's gaps of these glasses can miss those of real films by about 2 eV either way. Silica's is 9.9 eV against a measured 8.9 (Afanas'ev and Stesmans, 2000), and MgO's barriers on GaN are 2.3 eV for holes and 0.1 for electrons, against a measured 1.2 and 2.8 (Supardan and colleagues, 2019)."], "against_photoemission": "This very pair wasn't compared. In the check's SiO₂ on GaN, the barrier for holes is within 0.1 eV of the median of 2 series of measurements (whose values span 1.2 eV). In the check's Ta₂O₅ on GaN, the insulator's conduction edge over the channel's valence edge is 0.78 eV above one group's measured value, and the barrier for holes is 0.44 eV above one group's measured value. This design may miss by another amount.", "percent_of_stacks_with_a_gap": 100.0, "channel_gap_ev": 3.154, "values": {"electron_barrier_ev": 1.868, "hole_barrier_ev": 1.735, "insulator_gap_ev": 6.757, "density_g_cm3": 4.57, "optical_permittivity": 2.94}, "standard_errors_of_sampling": {"electron_barrier_ev": 0.166, "hole_barrier_ev": 0.176, "insulator_gap_ev": 0.165, "density_g_cm3": 0.097, "optical_permittivity": 0.047}, "partly_crystallised_but_counted_with_the_rest": {"stacks": "0 of 10", "cells_of_the_glass": "0 of 6"}, "definitions": "The barrier for holes is the channel's valence edge less the insulator's, and that for electrons is the insulator's conduction edge less the channel's. By our own rule, the glass's valence edge passes over one filled level for every 20 anions, which in oxides usually puts it 0.2 to 0.7 eV under the highest, and with nitrogen can put it further. Its conduction edge passes over up to as many empty levels that are spread over fewer than ten atoms.", "run_times": ["r²SCAN and HSE06 on the channel's crystal in our DFT code (4 atoms): 11 s on 16 vCPUs (Intel Xeon).", "melt, quench and vibrations of the glass with PET-MAD, 6 runs (104 atoms): 1,718 to 2,191 s each on 4 vCPUs (AMD EPYC).", "r²SCAN relaxation of the glass in our DFT code, 6 runs (104 atoms): 182 to 539 s each on 16 vCPUs (AMD EPYC, Intel Xeon).", "levels of the glass in our DFT code, once with HSE06 and twice with dielectric-dependent PBE0, 6 runs (104 atoms): 229 to 577 s each on 16 vCPUs (AMD EPYC, Intel Xeon).", "melt and quench of the insulator on the channel with PET-MAD, 10 runs (294 atoms): 767 to 2,152 s each on 16 vCPUs (AMD EPYC, Intel Xeon).", "r²SCAN relaxation of the stack in our DFT code, 10 runs (384 atoms): 377 to 738 s each on 16 vCPUs (AMD EPYC, Intel Xeon)."]}